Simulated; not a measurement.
{"formula": "Ba5Ti4TaO15", "space_group": "Cmmm", "property": "magnetic ground state among collinear orders", "method": {"name": "r²SCAN+U (U = 1.4 eV on Ti)", "program": "dft", "known_error": "On oxides and halides with a U in our tests, it told rightly whether a magnet has a net moment or is an antiferromagnet in 158 of 184, missed measured ordered moments by 0.3 μB on average, and gave an order to 10 of 11 that really have none. Its competing phases and elements may have used any of our builds. Put on one zero, their energies agreed within 0.13 meV per atom in nine of ten, but about one magnetic run in fifty ended in another state."}, "notes": ["The moments are spins alone, and a site's is that within a sphere whose radius is about 0.4 of its atom's shortest bond.", "A label such as Ti1 counts that element's sites, in the structure's order.", "The values with spin–orbit coupling rest on a further run, with no atom moved and the spins started along c. All the others leave it out.", "The polarisation is averaged over about 0.1 eV."], "caution": "Some of these results are doubtful; see the notes after them.", "structure": {"cell": {"a": 5.705, "b": 28.545, "c": 4.016}, "sites": [["Ba", "2a", 0, 0, 0], ["Ba", "4i", 0, 0.2007, 0], ["Ba", "4i", 0, 0.3969, 0], ["Ti", "4j", 0, 0.1037, 0.5], ["Ti", "4j", 0, 0.2981, 0.5], ["Ta", "2c", 0.5, 0, 0.5], ["O", "2b", 0.5, 0, 0], ["O", "4f", 0.25, 0.25, 0.5], ["O", "4i", 0, 0.0994, 0], ["O", "4i", 0, 0.2999, 0], ["O", "8q", 0.2463, 0.4509, 0.5], ["O", "8q", 0.246, 0.1492, 0.5]], "relaxed_in": "r²SCAN+U (U = 1.4 eV on Ti)", "starting_structure": "a guess, made by putting other elements into another crystal's structure, and relaxing or resizing it with learned potentials"}, "values": {"magnetic_order": "ferromagnetic", "kind_of_order_is_decided_in_this_method": false, "net_moment_μB_per_formula_unit": 1.0, "magnetisation_T": 0.036, "site_moments_μB": {"Ti1": 0.11, "Ti2": 0.28, "O2": -0.04}, "spin_polarisation_at_fermi_level_percent": 92, "with_spin_orbit": {"sizes_of_spin_moments_μB": {"Ti": {"from": 0.1, "to": 0.28}}, "net_spin_moment_μB_per_formula_unit": 0.96}, "without_it_on_the_same_k_points": {"sizes_of_spin_moments_μB": {"Ti": {"from": 0.1, "to": 0.28}}, "net_spin_moment_μB_per_formula_unit": 0.98}, "list_of_orders": [{"order": "parallel spins", "energy_meV_per_magnetic_atom": 0}, {"order": "spins opposed in none of the Ti2–Ti2 pairs at 4.02 Å and all at 11.53 Å", "energy_meV_per_magnetic_atom": 0.1}, {"order": "spins opposed in all of the Ti2–Ti2 pairs at 4.02 Å and all at 11.53 Å", "energy_meV_per_magnetic_atom": 3.5}, {"order": "no moments", "energy_meV_per_magnetic_atom": 31}]}, "ground_state": {"method": "r²SCAN+U", "program": "dft", "energy_above_hull_meV_per_atom": 3}, "notes_on_the_results": {"notes": ["By their coarse meshes of k-points, the list's energies can be several meV off.", "The magnetic order is undecided, since the lowest states are too close to rank with confidence. The values are for one of them. The pairs that O bridges at over 140° are Ti–O–Ti at 3.96 Å (180°) and 4.02 Å (177°).", "This is the lowest state found from 12 collinear starts. The list's distances and energies, per magnetic atom, are from rougher runs with fewer k-points, on the structure relaxed from parallel spins. The atoms that count as magnetic here are half of the Ti.", "The electrons with a U may settle in several states, and this is the lowest that a search found in this cell.", "The ground state's Fermi level lies about 0.6 eV above a gap of about 2.3 eV, with 1 electron between them for every 25 atoms. The minority spin has a gap of 2.92 eV, with the Fermi level within 0.05 eV of its upper edge.", "The crystal comes out as a metal with its U, which suits insulators: a U favours moments, and an order of charges or orbitals that would open a gap can be missed."]}}